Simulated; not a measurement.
{"formula": "LiCu(SO4)F", "space_group": "C2/c", "property": "lattice thermal conductivity", "of": {"temperature_K": 300}, "method": {"name": "the phonons' Boltzmann equation with three-phonon, four-phonon and isotope scattering but none by spins, and wave-like tunnelling between branches, on forces from r²SCAN", "program": "The DFT code, phono3py 4.13 and FourPhonon 1.3, with our own scripts for the force constants", "known_error": "In our tests near 300 K, some in PBEsol, crystals that were too anharmonic for this method or had imaginary modes came out at 0.3 to 4 times the measured value."}, "notes": ["The crystal is taken as perfectly ordered, and any mixing of its elements on one kind of site, as in a solid solution, would usually lower the conductivity, and greatly if their masses differ widely.", "Wavevectors q are in the reciprocal axes of the conventional cell.", "The remaining notes are on the crystal's structure and ground state.", "r²SCAN can choose the wrong magnetic order, or give one to a crystal that really has none."], "caution": "Some of these results are doubtful; see the notes after them.", "values": {"conductivity_W_per_m_K": null}, "structure": {"cell": {"a": 12.795, "b": 6.103, "c": 10.077, "beta": 117.19}, "sites": [["Li", "8f", 0.0445, 0.2313, 0.4947], ["Cu", "8f", 0.1417, 0.0982, 0.8318], ["S", "8f", 0.1707, 0.412, 0.2923], ["O", "8f", 0.0852, 0.4474, 0.1378], ["O", "8f", 0.1402, 0.2188, 0.3577], ["O", "8f", 0.1759, 0.4023, 0.8907], ["O", "8f", 0.209, 0.1224, 0.6935], ["F", "8f", 0.0275, 0.0866, 0.902]], "relaxed_in": "r²SCAN", "starting_structure": "a calculated one from the Materials Project"}, "ground_state": {"method": "r²SCAN", "program": "dft", "energy_above_hull_meV_per_atom": 4, "magnetic_order": "antiferromagnetic"}, "notes_on_the_results": {"notes": ["The conductivity isn't settled, since the calculation gives its phonons a mean width of 14.6% of their frequencies, which is too wide for the method, whose limit is 8%. That width may be the method's error, since the crystal has stiff bonds, with phonons up to 1257 cm⁻¹, and where such bonds swing, as in a molecular ion, this method can overstate four-phonon scattering. Without four-phonon scattering, whose calculated rates are unsure once they are so high, the mean width would be 6.4%. The fitted force constants give no imaginary phonon.", "The solution itself came to 1.13 W/(m K), as a mean over directions. That and the figures below may be far off, and count as no values. In our tests, crystals that were too anharmonic mostly came out at 0.4 to 0.9 times their measured conductivities, but CuI at 4 times. The force constants were fitted to the forces in 36 randomly displaced supercells, with Born charges found by perturbation theory with PBEsol+U, on the crystal as relaxed in that, with a U of 7 eV on Cu.", "By direction, the solution came to 1.14 W/(m K) along a, 1.46 along b and 1.00 along c, and its principal values are 0.71, 1.22 and 1.46. The lowest lies 22° from the normal to a and b.", "The forces are those of the antiferromagnetic state that was calculated, at 0 K. Its spins then have less symmetry than the crystal, so the fit averages the force constants over their domains, and misses the harmonic forces by 0.5%. Heat that the spins carry is left out, and so is their scattering of phonons. That scattering would lower the lattice's part, above all where the spins are disordered. In our test at 300 K, MnF₂, MnO and MnTe, and NiO and Fe₂O₃ with a U, came out at 0.7 to 1.4 times their measured conductivities, but Cr₂O₃ at 3.4 times.", "The heat capacity is 2.66 MJ/(m³ K). In displacements as large as classical thermal motion's, the cubic forces are 15% of the harmonic ones. The strongest bonds set that figure, which says little of a loosely held atom. Over all the modes, most of which carry little heat, the phonons' widths are on average 14.6% of their frequencies, and would be 6.4% without four-phonon scattering. Four-phonon collisions make 35% of the scattering of those that carry the heat.", "Half of the heat is carried by phonons below 62 cm⁻¹, and nine tenths below 358, in a spectrum that reaches 1257 and whose widest gap runs from 669 to 994. Half is carried by free paths of over 2.6 nm, in modes that hold 0.85% of the heat capacity. Half is carried by phonons that are faster than 2.8 km/s, and half by those that live longer than 0.96 ps. These medians follow whichever modes still carry the heat, so more scattering can raise them. Those figures are of the mean over directions. In the worst one, half of the heat is carried by modes that hold 0.17% of the heat capacity, and the carriers' velocities have a median component that way of 1.9 km/s, and their lifetimes a median of 2.2 ps. In the best, those are 1.5%, 2.2 km/s and 0.52 ps.", "By frequency, in steps of 50 cm⁻¹ from zero, the shares of the heat are 32, 36, 6, 3, 2, 2, 6, 6, 1 and 2%, with 4% above 500. By branch, counted from the lowest at each wavevector, the first 6 carry 11, 27, 20, 4, 4 and 2%, and the other 90 together 33%.", "These are the 8 modes with the largest shares of the heat on this mesh of 210 wavevectors, each with its number of equivalent wavevectors, its frequency, speed and lifetime, and their joint share: branch 2 at q = (0, 0, 1/5), ×2, 21 cm⁻¹, 3.2 km/s, 15 ps, 5.7%; branch 3 at q = (1/3, 0, 0), ×2, 50 cm⁻¹, 5.0 km/s, 3.8 ps, 4.2%; branch 3 at q = (0, 1/7, 0), ×2, 61 cm⁻¹, 7.4 km/s, 1.9 ps, 4.2%; branch 3 at q = (0, 0, 1/5), ×2, 32 cm⁻¹, 4.1 km/s, 5.0 ps, 3.0%; branch 3 at q = (1/3, 0, −1/5), ×2, 56 cm⁻¹, 5.3 km/s, 2.0 ps, 2.6%; branch 2 at q = (1/3, 0, 0), ×2, 30 cm⁻¹, 3.0 km/s, 6.0 ps, 2.5%; branch 2 at q = (1/3, 1/7, 0), ×4, 45 cm⁻¹, 3.5 km/s, 2.4 ps, 2.1%; branch 2 at q = (0, 1/7, 1/5), ×4, 33 cm⁻¹, 3.2 km/s, 2.9 ps, 2.0%. The modes nearest Γ also stand for the longer waves that the mesh misses, so their shares, and those of the lowest frequencies, depend on the mesh. The four-phonon rates are sampled at random, so the lifetime and share of a mode that is scattered mostly that way can be far off.", "It would be 32% higher without four-phonon scattering, the same with one isotope of each element, and the same by relaxation times, which treat every collision as resisting the flow. Tunnelling between modes gives 56% of it, or 0.63 W/(m K), which is left out of the shares of the heat above. Our own correction for the longest sound waves, which phono3py's mesh samples poorly, gives 7% of the conductivity. In grains of 100 nm, whose walls scatter every phonon, it is 1.09 W/(m K), or 96% as much. That includes 0.63 W/(m K) of tunnelling, which was calculated again with the walls' scattering added to the modes' widths. Of the heat in those grains, tunnelling aside, half is carried below 67 cm⁻¹ and nine tenths below 361, and the lowest three branches carry 54%. With tunnelling, the conductivity within such a grain is 1.09 W/(m K) along a, 1.44 along b and 0.94 along c. Tunnelling isn't calculated again for the mean values without four-phonon scattering and with one isotope of each element, but is held at 0.63 W/(m K).", "By the fitted force constants, the lowest optical mode at Γ is 63 cm⁻¹, moving the atoms mostly along a, with 45% of its kinetic energy on Cu, 29% on O, 14% on S and 10% on F; and the lowest mode of the waves that double the cell, at q = (0, 0, 1/2), is 38 cm⁻¹, moving the atoms mostly along b, with 35% of its kinetic energy on Cu, 35% on O and 17% on S. Under 40 cm⁻¹ the fit can be off by tens of cm⁻¹, and can hide a weak instability. A mode can be low because its atoms are heavy, so these shares needn't show which atom is held most loosely.", "At 300 K its phonons are strongly damped. Heat then also shifts their frequencies, which is left out, and can change the value by a third or more. The widths and the four-phonon share may be too high, and the conductivity too low, since the crystal has stiff bonds, with phonons up to 1257 cm⁻¹, and where such bonds swing, as in a molecular ion, this method can overstate four-phonon scattering.", "A separate calculation of its harmonic spectrum, by frozen waves, found no imaginary mode at its own wavevectors.", "The remaining notes are on the crystal's structure and ground state.", "Without a U, the gap in r²SCAN of a compound with moments on an open d shell can be several times too narrow."]}, "run_times": {"this_property": ["Drawing of randomly displaced supercells: 7 s on 4 vCPUs (Intel Xeon).", "r²SCAN single point, 40 runs (spin-polarised): from 48 s (256 atoms, 2 k-points) to 5.8 min (320 atoms, 2×2×2 k-mesh) on 16 vCPUs, summing to 75 min.", "PBEsol+U single point, 3 runs (64 atoms, spin-polarised): from 25 s (18 k-points) to 77 s (60 k-points) on 16 vCPUs (AMD EPYC), summing to 2.1 min.", "PBEsol+U search for the lowest filling of the orbitals (64 atoms, 6 k-points, spin-polarised, light settings): 60 s on 16 vCPUs (AMD EPYC).", "PBEsol+U relaxation (64 atoms, 18 k-points, spin-polarised, 7 steps): 63 s on 16 vCPUs (AMD EPYC).", "PBEsol+U single point with band energies, 3 runs (64 atoms, 60 k-points, spin-polarised): from 1.9 min (bands at 15 k-points) to 3.8 min (bands at 70 k-points) on 16 vCPUs (AMD EPYC), summing to 9.4 min.", "PBEsol+U DFPT permittivity and Born charges with their ground state (64 atoms, 30 k-points, further k-points of its own for the field's response, spin-polarised): 5.3 min on 16 vCPUs (AMD EPYC).", "phono3py and FourPhonon, phonon Boltzmann transport with three-phonon scattering and randomly sampled four-phonon processes, after a fit of force constants to given forces (32 atoms, 210 three-phonon q-points): 17 min on 16 vCPUs (AMD EPYC).", "Together these used 30 vCPU-hours."]}}